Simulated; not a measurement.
{"series": "The ions of Ru(CO)2X2, in the gas", "what_changes": "the ligand X", "about": "These values are gathered from the members' own records, and the series may have further members that aren't given here. A pair of members is compared in the methods that have both. The methods disagree on it if two put it in opposite orders, each by more than any stated margin, and it's otherwise too close to tell if one is within that margin. Signs are counted likewise. A percentage is null where the mean size is within the margin. Agreement between methods doesn't show that they're right.", "quantities": [{"quantity": "the vertical ionisation energy, in eV", "methods_and_checks": ["Single points in PySCF, in a triple-zeta basis with diffuse functions (quadruple zeta for CCSD(T)), on ωB97X-D3(BJ) structures, with a shared spin–orbit shift and, unless the value is vertical, zero-point energy. A member may never have been made. The check that follows covers only the members that are marked as within it. On 24 measured vertical ionisation energies of transition metals' compounds (d⁰ and d¹⁰ halides and oxides, metallocenes and two carbonyls), ωB97M-V is off by a mean of 0.22 eV (2.3%), which passes the limit of 5% that was set beforehand, as do its trends."], "members": [{"member": "Ru(allyl)2(CO)2 (X = allyl, allyl)", "ωB97M-V": 8.25, "PBE0-D3(BJ)": 8.25, "r²SCAN-D4": 8.28, "B2GP-PLYP-D3(BJ)": 8.44}, {"member": "RuH2(CO)2 (X = H)", "ωB97M-V": 8.6, "PBE0-D3(BJ)": 8.7, "r²SCAN-D4": 8.8, "B2GP-PLYP-D3(BJ)": 8.81, "CCSD(T)": 8.72}, {"member": "RuF2(CO)2 (X = F)", "note": "The triplet of RuF2(CO)2 lies too close to its singlet to be sure of its spin.", "ωB97M-V": 10.08, "PBE0-D3(BJ)": 10.04, "r²SCAN-D4": 9.88, "B2GP-PLYP-D3(BJ)": 10.2, "CCSD(T)": 10.19}, {"member": "RuCl2(CO)2 (X = Cl)", "ωB97M-V": 9.68, "PBE0-D3(BJ)": 9.51, "r²SCAN-D4": 9.36, "B2GP-PLYP-D3(BJ)": 9.53, "CCSD(T)": 9.63}, {"member": "RuBr2(CO)2 (X = Br)", "ωB97M-V": 9.29, "PBE0-D3(BJ)": 9.08, "r²SCAN-D4": 8.95, "B2GP-PLYP-D3(BJ)": 9.04, "CCSD(T)": 9.19}, {"member": "RuI2(CO)2 (X = I)", "ωB97M-V": 8.65, "PBE0-D3(BJ)": 8.42, "r²SCAN-D4": 8.31, "B2GP-PLYP-D3(BJ)": 8.36, "CCSD(T)": 8.48}, {"member": "Ru(acac)2(CO)2 (X = acac, acetylacetonato)", "ωB97M-V": 7.94, "PBE0-D3(BJ)": 7.62, "r²SCAN-D4": 7.42, "B2GP-PLYP-D3(BJ)": 7.64}, {"member": "Ru(Me-amd)2(CO)2 (X = Me-amd, N,N'-dimethylacetamidinato)", "ωB97M-V": 7.05, "PBE0-D3(BJ)": 6.88, "r²SCAN-D4": 6.69, "B2GP-PLYP-D3(BJ)": 7.25}], "agreement": {"margin": 0.05, "all methods": {"on_each_member's_sign": {"agree": 8, "disagree": 0}, "on_each_pair's_order": {"agree": 26, "disagree": 1, "too_close_to_tell": 1}}, "PBE0-D3(BJ) against ωB97M-V": {"on_each_member's_sign": {"agree": 8, "disagree": 0}, "on_each_pair's_order": {"agree": 27, "disagree": 0, "too_close_to_tell": 1}, "mean_difference": -0.13, "mean_absolute_difference_as_percent_of_the_mean_size": 1.8, "mean_absolute_difference_in_changes_between_members_as_percent_of_their_mean_size": 13.9}, "r²SCAN-D4 against ωB97M-V": {"on_each_member's_sign": {"agree": 8, "disagree": 0}, "on_each_pair's_order": {"agree": 26, "disagree": 0, "too_close_to_tell": 2}, "mean_difference": -0.231, "mean_absolute_difference_as_percent_of_the_mean_size": 3.3, "mean_absolute_difference_in_changes_between_members_as_percent_of_their_mean_size": 22.5}, "B2GP-PLYP-D3(BJ) against ωB97M-V": {"on_each_member's_sign": {"agree": 8, "disagree": 0}, "on_each_pair's_order": {"agree": 26, "disagree": 1, "too_close_to_tell": 1}, "mean_difference": -0.0338, "mean_absolute_difference_as_percent_of_the_mean_size": 2.5, "mean_absolute_difference_in_changes_between_members_as_percent_of_their_mean_size": 23.0}, "CCSD(T) against ωB97M-V": {"on_each_member's_sign": {"agree": 5, "disagree": 0}, "on_each_pair's_order": {"agree": 9, "disagree": 0, "too_close_to_tell": 1}, "mean_difference": -0.018, "mean_absolute_difference_as_percent_of_the_mean_size": 1.2, "mean_absolute_difference_in_changes_between_members_as_percent_of_their_mean_size": 19.8}}}, {"quantity": "the adiabatic ionisation energy, in eV", "methods_and_checks": ["Single points in PySCF, in a triple-zeta basis with diffuse functions (quadruple zeta for CCSD(T)), on ωB97X-D3(BJ) structures, with a shared spin–orbit shift and, unless the value is vertical, zero-point energy. A member may never have been made. Each ion has the lowest form that any start reached. Other isomers weren't searched for, and may lie lower. The check that follows covers only the members that are marked as within it. On 23 measured adiabatic ionisation energies of transition metals' compounds (small oxides, carbonyls, Cp compounds and three monofluorides), ωB97M-V is off by a mean of 0.22 eV (2.9%), which passes the limit of 5% that was set beforehand, as do its trends."], "members": [{"member": "Ru(allyl)2(CO)2 (X = allyl, allyl)", "ωB97M-V": 7.52, "PBE0-D3(BJ)": 7.57, "r²SCAN-D4": 7.57, "B2GP-PLYP-D3(BJ)": 7.68}, {"member": "RuH2(CO)2 (X = H)", "note": "RuH2(CO)2⁺ has 1 new H–H contact at a bonding distance (0.93 Å). So this value isn't comparable with an intact ion's.", "ωB97M-V": 7.95, "PBE0-D3(BJ)": 8.16, "r²SCAN-D4": 8.41, "B2GP-PLYP-D3(BJ)": 8.34, "CCSD(T)": 8.26}, {"member": "RuF2(CO)2 (X = F)", "note": "The triplet of RuF2(CO)2 lies too close to its singlet to be sure of its spin.", "ωB97M-V": 8.9, "PBE0-D3(BJ)": 9.15, "r²SCAN-D4": 9.36, "B2GP-PLYP-D3(BJ)": 9.26, "CCSD(T)": 9.1}, {"member": "RuCl2(CO)2 (X = Cl)", "note": "The methods disagree on the spin of RuCl2(CO)2⁺: the quartet is lower in ωB97M-V, by up to 0.07 eV. The relaxed RuCl2(CO)2⁺ is taken as the doublet in every method.", "ωB97M-V": 9.38, "PBE0-D3(BJ)": 9.33, "r²SCAN-D4": 9.31, "B2GP-PLYP-D3(BJ)": 9.41, "CCSD(T)": 9.44}, {"member": "RuBr2(CO)2 (X = Br)", "note": "The quartet of RuBr2(CO)2⁺ lies too close to its doublet to be sure of its spin.", "ωB97M-V": 9.07, "PBE0-D3(BJ)": 8.98, "r²SCAN-D4": 8.95, "B2GP-PLYP-D3(BJ)": 8.99, "CCSD(T)": 9.08}, {"member": "RuI2(CO)2 (X = I)", "ωB97M-V": 8.56, "PBE0-D3(BJ)": 8.42, "r²SCAN-D4": 8.37, "B2GP-PLYP-D3(BJ)": 8.36, "CCSD(T)": 8.47}, {"member": "Ru(acac)2(CO)2 (X = acac, acetylacetonato)", "ωB97M-V": 7.38, "PBE0-D3(BJ)": 7.3, "r²SCAN-D4": 7.25, "B2GP-PLYP-D3(BJ)": 7.53}, {"member": "Ru(Me-amd)2(CO)2 (X = Me-amd, N,N'-dimethylacetamidinato)", "ωB97M-V": 6.75, "PBE0-D3(BJ)": 6.63, "r²SCAN-D4": 6.55, "B2GP-PLYP-D3(BJ)": 6.98}], "agreement": {"margin": 0.05, "all methods": {"on_each_member's_sign": {"agree": 8, "disagree": 0}, "on_each_pair's_order": {"agree": 25, "disagree": 1, "too_close_to_tell": 2}}, "PBE0-D3(BJ) against ωB97M-V": {"on_each_member's_sign": {"agree": 8, "disagree": 0}, "on_each_pair's_order": {"agree": 27, "disagree": 1}, "mean_difference": 0.00375, "mean_absolute_difference_as_percent_of_the_mean_size": 1.5, "mean_absolute_difference_in_changes_between_members_as_percent_of_their_mean_size": 15.3}, "r²SCAN-D4 against ωB97M-V": {"on_each_member's_sign": {"agree": 8, "disagree": 0}, "on_each_pair's_order": {"agree": 25, "disagree": 1, "too_close_to_tell": 2}, "mean_difference": 0.0325, "mean_absolute_difference_as_percent_of_the_mean_size": 2.6, "mean_absolute_difference_in_changes_between_members_as_percent_of_their_mean_size": 26.8}, "B2GP-PLYP-D3(BJ) against ωB97M-V": {"on_each_member's_sign": {"agree": 8, "disagree": 0}, "on_each_pair's_order": {"agree": 26, "disagree": 1, "too_close_to_tell": 1}, "mean_difference": 0.13, "mean_absolute_difference_as_percent_of_the_mean_size": 2.4, "mean_absolute_difference_in_changes_between_members_as_percent_of_their_mean_size": 22.0}, "CCSD(T) against ωB97M-V": {"on_each_member's_sign": {"agree": 5, "disagree": 0}, "on_each_pair's_order": {"agree": 9, "disagree": 0, "too_close_to_tell": 1}, "mean_difference": 0.098, "mean_absolute_difference_as_percent_of_the_mean_size": 1.5, "mean_absolute_difference_in_changes_between_members_as_percent_of_their_mean_size": 29.4}}}, {"quantity": "the adiabatic electron affinity, in eV", "methods_and_checks": ["Single points in PySCF, in a triple-zeta basis with diffuse functions (quadruple zeta for CCSD(T)), on ωB97X-D3(BJ) structures, with a shared spin–orbit shift and, unless the value is vertical, zero-point energy. A member may never have been made. Each ion has the lowest form that any start reached. Other isomers weren't searched for, and may lie lower. The check that follows covers only the members that are marked as within it. On 36 measured adiabatic electron affinities of transition metals' compounds (mostly oxides and carbonyls, with only two halides), ωB97M-V is off by a mean of 0.20 eV (9.8%), which passes the limit of 12% that was set beforehand, as do its trends."], "members": [{"member": "Ru(allyl)2(CO)2 (X = allyl, allyl)", "note": "Ru(allyl)2(CO)2⁻ has 1 stretched or broken Ru–C bond (3.66 Å). So this value isn't comparable with an intact ion's.", "ωB97M-V": 0.21, "PBE0-D3(BJ)": 0.37, "r²SCAN-D4": 0.56, "B2GP-PLYP-D3(BJ)": 0.29}, {"member": "RuH2(CO)2 (X = H)", "ωB97M-V": 1.4, "PBE0-D3(BJ)": 1.5, "r²SCAN-D4": 1.6, "B2GP-PLYP-D3(BJ)": 1.57, "CCSD(T)": 1.47}, {"member": "RuF2(CO)2 (X = F)", "note": "The triplet of RuF2(CO)2 lies too close to its singlet to be sure of its spin.", "ωB97M-V": 3.24, "PBE0-D3(BJ)": 3.29, "r²SCAN-D4": 3.29, "B2GP-PLYP-D3(BJ)": 3.5, "CCSD(T)": 3.39}, {"member": "RuCl2(CO)2 (X = Cl)", "ωB97M-V": 3.25, "PBE0-D3(BJ)": 3.2, "r²SCAN-D4": 3.16, "B2GP-PLYP-D3(BJ)": 3.32, "CCSD(T)": 3.29}, {"member": "RuBr2(CO)2 (X = Br)", "ωB97M-V": 3.25, "PBE0-D3(BJ)": 3.17, "r²SCAN-D4": 3.12, "B2GP-PLYP-D3(BJ)": 3.25, "CCSD(T)": 3.25}, {"member": "RuI2(CO)2 (X = I)", "ωB97M-V": 3.24, "PBE0-D3(BJ)": 3.1, "r²SCAN-D4": 3.0, "B2GP-PLYP-D3(BJ)": 3.1, "CCSD(T)": 3.13}, {"member": "Ru(acac)2(CO)2 (X = acac, acetylacetonato)", "ωB97M-V": 0.75, "PBE0-D3(BJ)": 0.82, "r²SCAN-D4": 0.82, "B2GP-PLYP-D3(BJ)": 0.97}, {"member": "Ru(Me-amd)2(CO)2 (X = Me-amd, N,N'-dimethylacetamidinato)", "ωB97M-V": 0.22, "PBE0-D3(BJ)": 0.25, "r²SCAN-D4": 0.35, "B2GP-PLYP-D3(BJ)": 0.29}], "agreement": {"margin": 0.05, "all methods": {"on_each_member's_sign": {"agree": 8, "disagree": 0}, "on_each_pair's_order": {"agree": 21, "disagree": 0, "too_close_to_tell": 7}}, "PBE0-D3(BJ) against ωB97M-V": {"on_each_member's_sign": {"agree": 8, "disagree": 0}, "on_each_pair's_order": {"agree": 21, "disagree": 0, "too_close_to_tell": 7}, "mean_difference": 0.0175, "mean_absolute_difference_as_percent_of_the_mean_size": 4.4, "mean_absolute_difference_in_changes_between_members_as_percent_of_their_mean_size": 7.4}, "r²SCAN-D4 against ωB97M-V": {"on_each_member's_sign": {"agree": 8, "disagree": 0}, "on_each_pair's_order": {"agree": 21, "disagree": 0, "too_close_to_tell": 7}, "mean_difference": 0.0425, "mean_absolute_difference_as_percent_of_the_mean_size": 8.1, "mean_absolute_difference_in_changes_between_members_as_percent_of_their_mean_size": 14.1}, "B2GP-PLYP-D3(BJ) against ωB97M-V": {"on_each_member's_sign": {"agree": 8, "disagree": 0}, "on_each_pair's_order": {"agree": 21, "disagree": 0, "too_close_to_tell": 7}, "mean_difference": 0.0912, "mean_absolute_difference_as_percent_of_the_mean_size": 6.5, "mean_absolute_difference_in_changes_between_members_as_percent_of_their_mean_size": 9.2}, "CCSD(T) against ωB97M-V": {"on_each_member's_sign": {"agree": 5, "disagree": 0}, "on_each_pair's_order": {"agree": 4, "disagree": 0, "too_close_to_tell": 6}, "mean_difference": 0.03, "mean_absolute_difference_as_percent_of_the_mean_size": 2.6, "mean_absolute_difference_in_changes_between_members_as_percent_of_their_mean_size": 15.9}}}, {"quantity": "the peak of the total cross section for ionisation by electrons, in Å²", "methods_and_checks": ["The binary-encounter-Bethe (BEB) model, on PySCF's Hartree–Fock orbitals with its threshold moved to DFT's ionisation energy, or on G₀W₀'s levels from ωB97X-D3(BJ). Both have core potentials beyond Ne. On 1 measured peak cross section of a transition metal's compound, BEB on Hartree–Fock's levels is off by 0.30 Å² (2.0%), but that is too few to judge."], "members": [{"member": "Ru(allyl)2(CO)2 (X = allyl, allyl)", "BEB on Hartree–Fock's levels": 24.9, "BEB on G₀W₀'s levels": 29.0}, {"member": "RuH2(CO)2 (X = H)", "BEB on Hartree–Fock's levels": 12.2, "BEB on G₀W₀'s levels": 13.5}, {"member": "RuF2(CO)2 (X = F)", "note": "The triplet of RuF2(CO)2 lies too close to its singlet to be sure of its spin.", "BEB on Hartree–Fock's levels": 11.0, "BEB on G₀W₀'s levels": 13.4}, {"member": "RuCl2(CO)2 (X = Cl)", "BEB on Hartree–Fock's levels": 15.5, "BEB on G₀W₀'s levels": 17.9}, {"member": "RuBr2(CO)2 (X = Br)", "BEB on Hartree–Fock's levels": 17.1, "BEB on G₀W₀'s levels": 19.6}, {"member": "RuI2(CO)2 (X = I)", "BEB on Hartree–Fock's levels": 19.4, "BEB on G₀W₀'s levels": 22.0}, {"member": "Ru(acac)2(CO)2 (X = acac, acetylacetonato)", "BEB on Hartree–Fock's levels": 37.0, "BEB on G₀W₀'s levels": 44.6}, {"member": "Ru(Me-amd)2(CO)2 (X = Me-amd, N,N'-dimethylacetamidinato)", "BEB on Hartree–Fock's levels": 38.6, "BEB on G₀W₀'s levels": 45.6}], "agreement": {"BEB on G₀W₀'s levels against BEB on Hartree–Fock's levels": {"on_each_member's_sign": {"agree": 8, "disagree": 0}, "on_each_pair's_order": {"agree": 28, "disagree": 0}, "mean_difference": 3.74, "mean_absolute_difference_as_percent_of_the_mean_size": 17.0, "mean_absolute_difference_in_changes_between_members_as_percent_of_their_mean_size": 20.8}}}, {"quantity": "the mean static electronic polarisability, in Å³", "methods_and_checks": ["ωB97M-V without its VV10 term, in PySCF, with all electrons in x2c-TZVPPall and diffuse functions. The polarisability is the electronic part alone, from the dipole in small static fields. The check that follows covers only the members that are marked as within it. On 16 measured polarisabilities (of hydrides, halides, three metallocenes and OsO4), ωB97M-V is off by a mean of 0.31 Å³ (3.6%), which passes the limit of 6% that was set beforehand, as do its trends."], "members": [{"member": "Ru(allyl)2(CO)2 (X = allyl, allyl)", "ωB97M-V": 20.1}, {"member": "RuH2(CO)2 (X = H)", "ωB97M-V": 10.5}, {"member": "RuF2(CO)2 (X = F)", "note": "The triplet of RuF2(CO)2 lies too close to its singlet to be sure of its spin.", "ωB97M-V": 9.08}, {"member": "RuCl2(CO)2 (X = Cl)", "ωB97M-V": 14.2}, {"member": "RuBr2(CO)2 (X = Br)", "ωB97M-V": 17.0}, {"member": "RuI2(CO)2 (X = I)", "ωB97M-V": 22.0}, {"member": "Ru(acac)2(CO)2 (X = acac, acetylacetonato)", "ωB97M-V": 30.7}, {"member": "Ru(Me-amd)2(CO)2 (X = Me-amd, N,N'-dimethylacetamidinato)", "ωB97M-V": 29.0}]}]}